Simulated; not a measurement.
{"formula": "Cr3RhB3", "space_group": "Cmcm", "property": "relaxed structure and formation energy", "method": {"name": "r²SCAN", "program": "dft", "known_error": "On magnetic metals in our tests, it missed measured formation enthalpies by 0.08 eV per atom and volumes by 2% on average. Its competing phases and elements may have used any of our builds. Put on one zero, their energies agreed within 0.13 meV per atom in nine of ten, but about one magnetic run in fifty ended in another state."}, "notes": ["The hull is built from a list of measured and predicted phases of these elements, in the same method. Most of those were relaxed by a learned potential and then loosely by DFT, which in a few left the potential's cell as it was.", "In our tests the cohesive energies of 22 transition metals missed by 0.4 eV per atom on average, and a compound carries its elements' errors in proportion.", "The states at the Fermi level are averaged over about 0.1 eV.", "A label such as Cr1 counts that element's sites, in the structure's order.", "Our list of phases has no other structure of this formula, so none was compared.", "r²SCAN puts the magnetic metals Cr, Fe and Co too low in energy beside many of their compounds, so one that has been made can seem unstable, most of all where that element is among its competing phases. In our tests, the formation energies of CoSb, Co₂P, Zr₂Co, HfCo₂, FeGe, FeSi and Cr₃Si lay about 0.1 to 0.2 eV per atom above measured ones, but those of Pt's alloys with Cr or Fe (CrPt₃, FePt, FePt₃ and Fe₃Pt) lay about as far below.", "r²SCAN can give a metal moments that are too large, or that the real one lacks, and can choose the wrong order."], "values": {"formation_energy_eV_per_atom": -0.277, "energy_above_hull_meV_per_atom": 110, "cohesive_energy_eV_per_atom": 5.2, "band_gap_eV": 0.0, "states_at_fermi_level_per_eV_per_atom": 0.32, "unenhanced_sommerfeld_coefficient_mJ_per_K2_per_mol_of_atoms": 0.74, "density_g_per_cm3": 7.08, "volume_Å3_per_atom": 9.76, "magnetic_order": "antiferromagnetic", "kind_of_order_is_decided_in_this_method": true, "net_moment_μB_per_formula_unit": 0.0, "dimensions_of_bonding": 3, "is_polar": false, "nearest_neighbours_Å": {"B–B": 1.75, "Rh–B": 2.13, "Cr–B": 2.19}, "neighbours": {"Cr1": "7 B (4 at 2.21, 2 at 2.30 and 1 at 2.42 Å), 8 Cr (4 at 2.75, 2 at 2.80 and 2 at 2.98 Å) and 2 Rh at 2.75 Å", "Cr2": "6 B (4 at 2.19 to 2.20 and 2 at 2.54 to 2.79 Å), 3 Rh (2 at 2.66 and 1 at 2.70 Å) and 8 Cr at 2.75 to 3.03 Å", "Rh": "4 B at 2.13 Å, 8 Cr (4 at 2.66, 2 at 2.70 and 2 at 2.75 Å) and 2 Rh at 2.98 Å", "B1": "2 B at 1.75 Å (111° apart) and 7 Cr (4 at 2.19, 2 at 2.30 and 1 at 2.42 Å)", "B2": "1 B at 1.75 Å, 2 Rh at 2.13 Å and 6 Cr (4 at 2.20 to 2.21 and 2 at 2.54 to 2.79 Å)"}, "lowest_mixture_of_other_formulas": [{"formula": "CrB", "space_group": "I4_1/amd", "share_of_atoms": 0.73, "formation_energy_eV_per_atom": -0.424, "structure_is_from": "the Materials Project"}, {"formula": "Rh5B4", "space_group": "P6_3/mmc", "share_of_atoms": 0.143, "formation_energy_eV_per_atom": -0.413, "structure_is_from": "the Materials Project"}, {"formula": "CrRh", "space_group": "P4/mmm", "share_of_atoms": 0.127, "formation_energy_eV_per_atom": -0.15, "structure_is_by_analogy": true}], "energy_above_that_mixture_meV_per_atom": 110}, "structure": {"cell": {"a": 2.982, "b": 8.331, "c": 11.006}, "sites": [["Cr", "4c", 0, -0.0003, 0.25], ["Cr", "8f", 0, 0.2858, 0.1165], ["Rh", "4a", 0, 0, 0], ["B", "4c", 0, 0.7096, 0.25], ["B", "8f", 0, 0.4088, 0.619]], "relaxed_in": "r²SCAN", "before_relaxation": {"source": "a guess, made by putting other elements into a known structure and scaling its cell", "space_group": "Cmcm", "cell": {"a": 3.028, "b": 8.098, "c": 10.318}, "sites": [["Cr", "4c", 0, 0.0006, 0.25], ["Cr", "8f", 0, 0.2879, 0.1071], ["Rh", "4a", 0, 0, 0], ["B", "4c", 0, 0.7063, 0.25], ["B", "8f", 0, 0.4143, 0.6028]]}}, "notes_on_the_results": {"notes": ["DFT reaches this structure both by itself and after a learned potential has taken the relaxation's first steps. No distortion of lower symmetry was looked for, except any that an order of spins or orbitals brings, so the crystal may be unstable against one.", "The formation energy is relative to antiferromagnetic bcc Cr, fcc Rh and α-rhombohedral B."]}, "run_times": {"relaxation_and_ground_state": ["The learned potential PET-OMat, first guess at the structure, which DFT may not use (14 atoms): 8 s on 4 vCPUs (AMD EPYC).", "r²SCAN single point, 2 runs (14 atoms, spin-polarised): 55 s (96 k-points) and 4.9 min (80 k-points) on 4 vCPUs (AMD EPYC).", "r²SCAN single point, 5 runs (spin-polarised, light settings): from 20 s (14 atoms, 384 k-points) to 3.6 min (28 atoms, 160 k-points) on 16 vCPUs (AMD EPYC), summing to 6.0 min.", "r²SCAN relaxation, 11 runs: from 13 s (14 atoms, 288 k-points, 8 steps) to 82 s (28 atoms, 140 k-points, spin-polarised, 9 steps) on 16 vCPUs (AMD EPYC), summing to 7.6 min.", "r²SCAN single point (14 atoms, 320 k-points, light settings): 12 s on 4 vCPUs (AMD EPYC).", "r²SCAN single point, 46 runs (spin-polarised): from 8 s (14 atoms, 288 k-points, light settings) to 54 s (28 atoms, 192 k-points, light settings) on 16 vCPUs (AMD EPYC), summing to 19 min.", "r²SCAN single point with band energies (14 atoms, 648 k-points, bands at 302 k-points, spin-polarised): 63 s on 16 vCPUs (AMD EPYC).", "Together these used 9.4 vCPU-hours."]}}